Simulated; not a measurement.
{"formula": "HgBeS2", "space_group": "Pmn2_1", "property": "large polarons", "method": {"name": "r²SCAN, by Fröhlich's model and Feynman's solution of it, from the band masses, the Born charges and the vibrations at Γ", "program": "dft", "known_error": "In our tests on six simple semiconductors and halides, the electrons' coupling lay within 20% of the value that follows from measurements in five (listed by Devreese, arXiv:cond-mat/0004497) and was half of it in CuCl (whose measured phonon we took from memory), and holes, edges of d or f bands and compounds of Pb, Bi or Po weren't tested."}, "notes": ["Spin–orbit coupling is left out. Where an edge is made of the levels of Hg, other than s levels, it can change that carrier's mass severalfold, and the other values change with the mass.", "Masses are in electron masses, at the polar phonons' energy from each band edge, and α is the Fröhlich coupling. The model leaves out short-range forces, which can trap a carrier whatever its α.", "Here k is in the reciprocal vectors of the cell that is given.", "The remaining notes are on the crystal's structure and ground state.", "The gap in r²SCAN is typically 20 to 30% too narrow, by our tests."], "caution": "Some of these results are doubtful; see the notes after them.", "values": {"electron_frohlich_coupling": 0.856, "electron_polaron_binding_meV": 26, "electron_polaron_mass_m_e": 0.28, "hole_frohlich_coupling": 1.85, "hole_polaron_binding_meV": 59, "hole_polaron_mass_m_e": 1.6, "mean_longitudinal_polar_phonon_meV": 30}, "structure": {"cell": {"a": 3.707, "b": 7.731, "c": 5.376}, "sites": [["Hg", "2a", 0, 0.1528, 0], ["Be", "2a", 0, 0.6089, 0.0094], ["S", "2a", 0, 0.4153, 0.7267], ["S", "2a", 0, 0.8467, 0.8293]], "relaxed_in": "r²SCAN", "starting_structure": "a calculated one from the Alexandria database"}, "ground_state": {"method": "r²SCAN", "program": "dft", "energy_above_hull_meV_per_atom": 84, "magnetic_order": "none"}, "notes_on_the_results": {"notes": ["ε∞ is 6.67 and ε₀ is 13.2, and 1/ε∞ − 1/ε₀, as a mean over directions, is 0.0745. The longitudinal polar modes that screen most lie between 10 and 72 meV. One mean stands for them only roughly.", "Electrons, at Γ: the conductivity mass is 0.24, and α uses ⟨√m⟩² = 0.25. Summed over the polar modes, α is 0.86, and with a mean phonon of 30 meV the length √(ħ/2mω) is 22.5 Å. The polaron is bound by 26.1 meV, and its mass is 0.28.", "Holes, at the zone-boundary point k = (0, 0.5, 0): the conductivity mass is 0.95, and α uses ⟨√m⟩² = 1.3. Summed over the polar modes, α is 1.85, and with a mean phonon of 31 meV the length √(ħ/2mω) is 9.7 Å. The polaron is bound by 58.7 meV, and its mass is 1.6. With the band's anisotropy, the coupling is taken to add to the polaron's mass as α = 2.68 would in a round band. By direction and band, the masses run from about 0.40 to 4.2 or more, so one mass stands for them only roughly.", "With so narrow a calculated gap, ε∞ and a light band's mass can be far off, and the polarons' values with them."]}, "run_times": {"this_property": ["r²SCAN DFPT Γ-point phonons, permittivity and Born charges with their ground state (8 atoms, 140 k-points, further k-points of its own for the field's response): 49 s on 16 vCPUs (Intel Xeon).", "r²SCAN single point with band energies, 2 runs (8 atoms, 60 k-points, bands at 56 k-points): 14 s each on 4 vCPUs (Intel Xeon).", "Together these used 15 vCPU-minutes."]}}